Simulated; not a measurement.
{"material": "amorphous SiO₂/largely crystalline HfO₂ with an oxide layer of 50% Ba and 50% Yb", "family": "dipole layers between amorphous silica and largely crystalline hafnia", "design": {"dopant": "Ba", "codopant": "Yb", "share": 50}, "added_cations_1e14_per_cm2": {"Ba": 3.63, "Yb": 3.63}, "method": "Learned potentials made this structure. NEP89 quenched the two films, and PET-MAD relaxed them, and then, with every mass set to 25 u, melted the middle of the stack at 5000 K, held it at 3200 K for 4.5 ps, cooled it to 1400 K in 9 ps and then to 100 K, and relaxed it. r²SCAN in VASP at 420 eV (PAW, Γ point, dipole correction) then relaxed it for up to 12 steps, towards 0.12 eV/Å. Atoms tagged 0 stayed where the potentials put them, and those tagged 2 moved as one body. A threshold shift is the vacuum step of a blank, which is the same stack with a layer of HfO₂, less this stack's. The learned potential is poor for open 4f shells, so it melted Lu in place of Yb, and only the DFT relaxation tells the two apart. There Yb is trivalent, with its 4f electrons held in the core, so their levels are left out of the gap. Our DFT code has no PAW file of Eu, Gd or Yb with 4f in the core, so VASP calculated these cells. The undoped ones are our DFT code's.", "check_against_measurements": "This method missed its check: for six elements, differences between mean shifts were 0.32 V off, where 0.25 was allowed and predicting no change gives 0.44. That supports a large change's direction, and not its size. The other quantities are unchecked. No measured shift was compared for Ba. No measured shift was compared for Yb.", "limits": "There is no silicon channel, gate metal or fixed charge, and the layer was put at the interface by hand. The potentials have no explicit long-range electrostatics. PET-MAD's energies favour large dipoles more than r²SCAN's do, so it probably exaggerates differences between layers. The slab's free faces can set its gap. The melt's height is fixed by an assumed volume for each oxide, which the added thickness mostly repeats.", "note": "This is one small glass. Its step scatters from glass to glass by 0.6 to 1.2 V, depending on the layer, so only the mean of many is a prediction. A state's shares are of its weight inside VASP's PAW spheres, and another division would give other shares.", "zero_of_the_shifts": "The blank only adds HfO₂ to HfO₂, which should shift nothing, yet its vacuum step lies 0.26 ± 0.05 V from that of the stack with no layer, for an unknown cause. So the zero of these shifts is unsure by about that much, and those from the blank were mostly more negative than the measured ones.", "threshold_shift_of_all_cells_V": {"mean": -0.922, "standard_error": 0.08, "cells": 127, "mean_from_the_stack_with_no_layer": -0.654}, "r2SCAN": {"vacuum_step_hafnia_less_silica_eV": -0.026, "slab_gap_eV": 3.971, "highest_filled_state_shares": {"O": 0.94, "Si": 0.0, "Hf": 0.06, "Yb": 0.0, "Ba": 0.0}, "lowest_empty_state_shares": {"O": 0.51, "Si": 0.42, "Hf": 0.05, "Yb": 0.02, "Ba": 0.01}, "threshold_shift_V": -1.592, "largest_force_left_eV_per_angstrom": 0.118, "dopants": {"Ba": {"effective_coordination_number": 6.55, "oxygen_bond_angstrom": 2.78, "share_of_its_oxygens_on_Si": 0.65, "share_of_its_oxygens_on_Hf": 0.43}, "Yb": {"effective_coordination_number": 5.44, "oxygen_bond_angstrom": 2.209, "share_of_its_oxygens_on_Si": 0.63, "share_of_its_oxygens_on_Hf": 0.47}}, "Si_O_Si_bridges": 40, "oxygens_on_one_Si": 16, "O_O_bonds": 0}, "structure_from_the_learned_potentials": {"cell_angstrom": [10.5, 10.5, 30.0], "elements": "O O O O O O Si Si O Si Si O Si Si O O O Si O O O O O Si O Si O O O O O O Si O O Si Si Si O Si O O O O Si O O O Si O O Si Si Si O Si O O O Si O Si O O O Si O O O Si O O O Hf O Hf O O Hf O O O O O Hf Hf O O O O O O Hf O Hf O O O O Hf O O O O O O Hf Hf Hf Hf O O Hf O O O Hf Hf O O O Hf O O O Hf Hf Hf O Hf O O O Hf Hf O O Hf O O O O O Hf O O Yb Ba Ba Ba O Ba O Yb O O O O O O Yb Yb", "tags": "010010110101110000001111100001100101110110010101000011100010001111111111211221122212122212112112111122211112121122222122212122222121121112112111111111111111111111", "positions_angstrom": [[6.141, 8.973, 7.658], [5.091, 0.52, 18.638], [9.391, 1.949, 9.417], [10.166, 5.298, 6.611], [0.973, 7.983, 10.393], [6.963, 2.756, 8.77], [8.33, 3.224, 9.59], [4.698, 10.358, 17.196], [1.742, 6.793, 5.839], [5.124, 8.773, 10.548], [8.683, 5.002, 7.218], [8.115, 3.455, 11.195], [8.053, 4.108, 12.724], [8.678, 2.924, 15.38], [5.403, 3.307, 6.812], [3.148, 7.397, 8.016], [1.824, 9.548, 8.34], [3.17, 6.574, 6.612], [3.683, 3.306, 8.79], [4.172, 9.455, 9.407], [6.165, 9.818, 11.151], [6.382, 1.462, 12.589], [8.608, 0.289, 11.498], [2.667, 2.99, 9.972], [5.912, 7.465, 10.043], [0.199, 6.823, 6.362], [8.494, 9.266, 6.934], [4.538, 7.1, 5.883], [6.724, 8.22, 5.362], [1.74, 1.639, 10.011], [3.506, 2.422, 11.295], [7.877, 6.436, 6.996], [0.592, 8.653, 8.928], [1.921, 4.286, 10.601], [10.077, 9.801, 9.411], [9.016, 0.412, 9.898], [0.99, 7.723, 11.987], [3.48, 9.254, 12.794], [7.638, 0.006, 9.172], [9.336, 6.643, 13.681], [1.209, 1.472, 12.681], [3.407, 5.007, 6.863], [8.854, 4.558, 8.791], [1.547, 6.223, 12.194], [5.357, 8.448, 6.3], [5.926, 4.952, 11.12], [4.016, 9.436, 6.643], [7.406, 1.964, 15.781], [8.147, 7.855, 6.152], [7.968, 3.675, 6.532], [6.979, 1.038, 6.824], [7.304, 10.127, 7.645], [2.292, 1.266, 11.56], [5.271, 5.983, 10.155], [10.162, 2.416, 15.743], [4.506, 4.257, 7.779], [0.11, 7.644, 7.764], [5.345, 5.358, 8.692], [6.674, 4.328, 13.492], [3.329, 9.028, 8.091], [9.567, 7.525, 5.384], [6.842, 2.643, 7.16], [9.04, 5.418, 12.654], [4.04, 0.993, 16.288], [4.264, 8.23, 11.831], [7.101, 0.074, 12.214], [3.66, 6.17, 10.437], [8.204, 4.336, 16.082], [8.097, 7.136, 14.562], [2.778, 5.394, 11.507], [3.217, 10.498, 11.805], [3.759, 9.059, 17.574], [10.378, 3.605, 24.636], [4.991, 1.354, 20.413], [1.437, 0.449, 18.538], [10.376, 10.296, 23.111], [5.127, 9.177, 22.823], [4.523, 2.752, 14.145], [5.151, 5.101, 20.001], [5.126, 6.455, 22.624], [5.127, 3.926, 22.814], [6.875, 3.606, 24.633], [8.896, 7.08, 19.745], [8.626, 9.181, 22.818], [8.425, 4.833, 19.883], [6.877, 5.044, 23.104], [10.379, 6.412, 24.576], [10.374, 1.162, 24.587], [4.876, 6.659, 15.079], [1.626, 9.176, 22.819], [4.1, 6.566, 19.164], [4.966, 3.903, 16.692], [1.626, 7.703, 24.208], [8.898, 10.036, 18.773], [1.662, 3.844, 20.556], [8.628, 3.93, 22.822], [10.472, 7.368, 17.437], [5.363, 3.121, 19.552], [6.834, 5.166, 21.063], [3.887, 8.45, 19.454], [5.134, 1.204, 22.626], [8.627, 6.458, 22.621], [3.374, 8.852, 24.638], [6.843, 5.158, 18.598], [3.476, 10.194, 20.836], [2.953, 2.233, 20.242], [4.494, 4.672, 14.954], [1.627, 2.456, 24.212], [7.664, 8.378, 18.903], [5.126, 7.705, 24.21], [0.62, 9.616, 16.137], [6.002, 9.855, 16.37], [10.379, 5.042, 23.104], [3.377, 6.409, 24.58], [1.631, 6.453, 22.622], [10.375, 8.853, 24.635], [3.377, 10.29, 23.11], [0.312, 9.429, 17.988], [6.876, 6.412, 24.579], [6.877, 8.854, 24.636], [8.628, 1.21, 22.627], [1.606, 0.699, 20.475], [1.629, 3.923, 22.818], [2.617, 4.788, 15.463], [3.378, 3.603, 24.635], [3.378, 5.042, 23.105], [8.626, 7.708, 24.206], [5.128, 2.458, 24.209], [3.379, 1.161, 24.579], [8.801, 1.131, 20.422], [1.623, 1.203, 22.629], [6.903, 0.55, 20.832], [5.878, 8.5, 19.658], [6.877, 10.296, 23.111], [8.974, 6.196, 16.547], [0.284, 2.304, 20.389], [1.681, 4.891, 18.888], [8.627, 2.458, 24.213], [1.58, 8.184, 19.265], [10.411, 5.064, 20.846], [6.881, 1.163, 24.587], [3.409, 4.771, 21.039], [10.329, 10.343, 20.992], [0.432, 6.44, 19.222], [1.932, 8.647, 12.985], [9.579, 5.146, 18.196], [6.27, 8.205, 15.026], [1.013, 3.867, 13.718], [2.336, 2.728, 17.136], [10.005, 0.107, 14.151], [4.304, 9.537, 14.127], [2.378, 7.431, 15.749], [8.225, 2.835, 19.486], [5.624, 1.037, 14.719], [10.045, 7.815, 12.751], [7.232, 9.827, 13.653], [3.577, 4.762, 12.736], [10.32, 6.129, 14.889], [7.603, 7.595, 17.084], [8.862, 3.046, 13.707], [5.275, 3.273, 12.214], [6.659, 3.272, 17.619]]}, "structure_after_r2SCAN": {"cell_angstrom": [10.5, 10.5, 30.0], "elements": "O O O O O O Si Si O Si Si O Si Si O O O Si O O O O O Si O Si O O O O O O Si O O Si Si Si O Si O O O O Si O O O Si O O Si Si Si O Si O O O Si O Si O O O Si O O O Si O O O Hf O Hf O O Hf O O O O O Hf Hf O O O O O O Hf O Hf O O O O Hf O O O O O O Hf Hf Hf Hf O O Hf O O O Hf Hf O O O Hf O O O Hf Hf Hf O Hf O O O Hf Hf O O Hf O O O O O Hf O O Yb Ba Ba Ba O Ba O Yb O O O O O O Yb Yb", "tags": "010010110101110000001111100001100101110110010101000011100010001111111111211221122212122212112112111122211112121122222122212122222121121112112111111111111111111111", "positions_angstrom": [[6.141, 8.973, 7.658], [5.158, 0.514, 18.601], [9.391, 1.949, 9.417], [10.166, 5.298, 6.611], [0.996, 7.988, 10.386], [6.963, 2.756, 8.77], [8.331, 3.225, 9.595], [4.781, 10.342, 17.169], [1.742, 6.793, 5.839], [5.137, 8.775, 10.544], [8.683, 5.002, 7.218], [8.13, 3.458, 11.193], [8.115, 4.12, 12.721], [8.763, 2.928, 15.367], [5.403, 3.307, 6.812], [3.148, 7.397, 8.016], [1.824, 9.548, 8.34], [3.17, 6.574, 6.612], [3.683, 3.306, 8.79], [4.172, 9.455, 9.407], [6.188, 9.81, 11.148], [6.409, 1.457, 12.578], [8.627, 0.278, 11.495], [2.685, 2.984, 9.983], [5.922, 7.473, 10.015], [0.199, 6.823, 6.362], [8.494, 9.266, 6.934], [4.538, 7.1, 5.883], [6.724, 8.22, 5.362], [1.772, 1.625, 10.03], [3.553, 2.425, 11.293], [7.877, 6.436, 6.996], [0.592, 8.653, 8.928], [1.941, 4.277, 10.618], [10.077, 9.801, 9.411], [9.02, 0.411, 9.899], [1.036, 7.732, 11.984], [3.53, 9.253, 12.8], [7.638, 0.006, 9.172], [9.402, 6.641, 13.664], [1.278, 1.462, 12.707], [3.407, 5.007, 6.863], [8.854, 4.558, 8.791], [1.592, 6.234, 12.199], [5.357, 8.448, 6.3], [5.957, 4.965, 11.109], [4.016, 9.436, 6.643], [7.486, 1.975, 15.766], [8.147, 7.855, 6.152], [7.968, 3.675, 6.532], [6.979, 1.038, 6.824], [7.304, 10.127, 7.645], [2.35, 1.26, 11.575], [5.285, 5.991, 10.153], [10.243, 2.404, 15.722], [4.506, 4.257, 7.779], [0.11, 7.644, 7.764], [5.345, 5.358, 8.692], [6.735, 4.354, 13.483], [3.329, 9.028, 8.091], [9.567, 7.525, 5.384], [6.842, 2.643, 7.16], [9.104, 5.424, 12.626], [4.114, 0.966, 16.248], [4.282, 8.217, 11.821], [7.124, 0.063, 12.214], [3.671, 6.167, 10.42], [8.319, 4.344, 16.07], [8.159, 7.129, 14.534], [2.808, 5.39, 11.509], [3.289, 10.501, 11.805], [3.875, 9.017, 17.519], [10.504, 3.599, 24.563], [5.108, 1.341, 20.367], [1.555, 0.422, 18.484], [10.502, 10.289, 23.037], [5.253, 9.171, 22.75], [4.621, 2.774, 14.163], [5.279, 5.082, 19.966], [5.252, 6.449, 22.551], [5.253, 3.919, 22.741], [7.0, 3.6, 24.56], [8.998, 7.092, 19.684], [8.752, 9.174, 22.745], [8.554, 4.851, 19.856], [7.002, 5.038, 23.031], [10.505, 6.405, 24.503], [10.5, 1.156, 24.514], [4.982, 6.65, 15.083], [1.752, 9.169, 22.746], [4.232, 6.574, 19.181], [5.085, 3.906, 16.712], [1.752, 7.697, 24.134], [9.02, 10.028, 18.713], [1.787, 3.836, 20.51], [8.753, 3.924, 22.748], [10.58, 7.362, 17.396], [5.488, 3.1, 19.527], [6.954, 5.132, 21.01], [3.999, 8.448, 19.412], [5.26, 1.198, 22.553], [8.752, 6.452, 22.548], [3.499, 8.845, 24.565], [6.966, 5.14, 18.573], [3.59, 10.199, 20.789], [3.059, 2.229, 20.16], [4.604, 4.673, 14.992], [1.752, 2.45, 24.139], [7.778, 8.395, 18.863], [5.252, 7.698, 24.137], [0.683, 9.608, 16.095], [6.107, 9.882, 16.348], [10.505, 5.036, 23.031], [3.503, 6.402, 24.506], [1.757, 6.446, 22.548], [10.501, 8.846, 24.562], [3.502, 10.283, 23.036], [0.415, 9.416, 17.946], [7.002, 6.406, 24.506], [7.003, 8.847, 24.563], [8.754, 1.204, 22.554], [1.723, 0.7, 20.414], [1.754, 3.917, 22.744], [2.728, 4.796, 15.473], [3.504, 3.597, 24.562], [3.503, 5.035, 23.032], [8.752, 7.702, 24.133], [5.254, 2.452, 24.136], [3.505, 1.155, 24.506], [8.923, 1.136, 20.366], [1.748, 1.197, 22.556], [7.031, 0.552, 20.759], [5.988, 8.534, 19.578], [7.003, 10.289, 23.038], [9.078, 6.204, 16.539], [0.405, 2.301, 20.348], [1.796, 4.901, 18.853], [8.753, 2.451, 24.14], [1.709, 8.17, 19.195], [10.534, 5.066, 20.793], [7.007, 1.157, 24.514], [3.536, 4.737, 20.982], [10.45, 10.35, 20.93], [0.557, 6.431, 19.18], [1.974, 8.667, 12.973], [9.694, 5.157, 18.164], [6.374, 8.189, 15.062], [1.109, 3.852, 13.769], [2.467, 2.718, 17.155], [10.046, 0.11, 14.147], [4.369, 9.524, 14.122], [2.463, 7.425, 15.721], [8.359, 2.847, 19.449], [5.702, 1.028, 14.721], [10.09, 7.827, 12.74], [7.267, 9.827, 13.656], [3.63, 4.762, 12.721], [10.393, 6.126, 14.867], [7.704, 7.601, 17.053], [8.929, 3.056, 13.694], [5.323, 3.289, 12.228], [6.778, 3.253, 17.633]]}, "run_times": ["melt and quench of 2 cells with the learned potential PET-MAD, 64 runs (162 atoms): 2,030 to 5,521 s each on 4 vCPUs (AMD EPYC, Intel Xeon).", "r²SCAN relaxation in VASP, 128 runs (162 atoms): 865 to 6,816 s each on 16 vCPUs (AMD EPYC, Intel Xeon).", "HSE06 single point in VASP, 4 runs (162 atoms): 1,138 to 2,024 s each on 16 vCPUs (AMD EPYC, Intel Xeon)."]}